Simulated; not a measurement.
{"formula": "Fe2(PO4)Cl", "space_group": "C2/c", "property": "band gap", "method": {"name": "HSE06, without phonons or spin–orbit coupling", "program": "dft", "known_error": "In our tests on 44 magnetic insulators of 3d metals, HSE06 missed the measured gap, mostly an edge of absorption, by 0.7 eV on average, and was usually too wide."}, "notes": ["The least direct gap is taken within one spin.", "Excitations within a partly filled d shell can absorb light far below this gap.", "Coordinates of k are in the reciprocal axes of the conventional cell.", "The remaining notes are on the crystal's structure and ground state.", "r²SCAN+U can choose the wrong magnetic order, or give one to a crystal that really has none."], "caution": "The crystal's structure or ground state is in some doubt; see the notes after the results.", "structure": {"cell": {"a": 13.681, "b": 9.248, "c": 9.347, "beta": 132.18}, "sites": [["Fe", "4a", 0, 0, 0], ["Fe", "4e", 0, 0.2845, 0.25], ["Fe", "8f", 0.1884, 0.2569, 0.1777], ["P", "8f", 0.2299, 0.0119, 0.4798], ["O", "8f", 0.1287, 0.1016, 0.289], ["O", "8f", 0.1487, 0.064, 0.0181], ["O", "8f", 0.1705, 0.3846, 0.351], ["O", "8f", 0.1976, 0.4049, 0.0413], ["Cl", "8f", 0.0695, 0.2723, 0.5742]], "relaxed_in": "r²SCAN+U (U = 2.5 eV on Fe)", "starting_structure": "a measured one from the Crystallography Open Database"}, "values": {"band_gap_eV": 3.61, "gap_type": "indirect", "valence_top_at": "zone-boundary point k = (0, 0, 0.5)", "conduction_bottom_at": "zone-boundary point k = (1, 0, 0)", "least_direct_gap_eV": 3.64, "least_direct_gap_at": "zone-boundary point k = (1, 0, 0)", "sizes_of_the_largest_moments_within_atomic_spheres_μB": {"Fe": 3.45}}, "ground_state": {"method": "r²SCAN+U", "program": "dft", "energy_above_hull_meV_per_atom": 0, "band_gap_eV": 3.04, "magnetic_order": "ferrimagnetic", "kind_of_order_is_decided_in_this_method": false}, "notes_on_the_results": {"notes": ["Both edges belong to the minority spin.", "The remaining notes are on the crystal's structure and ground state.", "The magnetic order is undecided, since the lowest states are too close to rank with confidence."]}, "run_times": {"this_property": ["HSE06 single point with band energies (32 atoms, 16 k-points, bands at 4 k-points, spin-polarised): 3.1 min on 16 vCPUs (AMD EPYC)."]}}